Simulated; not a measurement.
{"formula": "Y4SiAs2Se", "space_group": "I-4m2", "property": "relaxed structure and formation energy", "method": {"name": "r²SCAN", "program": "dft", "known_error": "On compounds other than oxides and halides in our tests, it missed measured formation enthalpies by 0.06 eV per atom and volumes by 1.6% on average. Its competing phases and elements may have used any of our builds. Put on one zero, their energies agreed within 0.13 meV per atom in nine of ten, but about one magnetic run in fifty ended in another state."}, "notes": ["A learned potential took the relaxation's first steps, and DFT finished it. No distortion of lower symmetry was looked for, except any that an order of spins or orbitals brings, so the crystal may be unstable against one.", "The hull is built from a list of measured and predicted phases of these elements, in the same method. Most of those were relaxed by a learned potential and then loosely by DFT, which in a few left the potential's cell as it was.", "In our tests the cohesive energies of 22 transition metals missed by 0.4 eV per atom on average, and a compound carries its elements' errors in proportion.", "The states at the Fermi level are averaged over about 0.1 eV.", "A label such as Y1 counts that element's sites, in the structure's order.", "The formation energy is relative to hcp Y (ferromagnetic in r²SCAN, unlike the real metal; the moments lower that metal by about 40 meV per Y atom), diamond Si, black As (not its usual form) and trigonal Se.", "Our list of phases has no other structure of this formula, so none was compared."], "structure": {"cell": {"a": 5.816, "c": 11.648}, "sites": [["Y", "4e", 0, 0, 0.2487], ["Y", "4f", 0, 0.5, 0.0038], ["Si", "2a", 0, 0, 0], ["As", "2b", 0, 0, 0.5], ["As", "2c", 0, 0.5, 0.25], ["Se", "2d", 0, 0.5, 0.75]], "relaxed_in": "r²SCAN", "before_relaxation": {"source": "a calculated one from the Alexandria database", "space_group": "I-4m2", "cell": {"a": 5.822, "c": 11.656}, "sites": [["Y", "4e", 0, 0, 0.2487], ["Y", "4f", 0, 0.5, 0.0033], ["Si", "2a", 0, 0, 0], ["As", "2b", 0, 0, 0.5], ["As", "2c", 0, 0.5, 0.25], ["Se", "2d", 0, 0.5, 0.75]]}}, "values": {"formation_energy_eV_per_atom": -1.665, "energy_above_hull_meV_per_atom": 29, "cohesive_energy_eV_per_atom": 5.34, "band_gap_eV": 0.0, "states_at_fermi_level_per_eV_per_atom": 0.12, "unenhanced_sommerfeld_coefficient_mJ_per_K2_per_mol_of_atoms": 0.28, "density_g_per_cm3": 5.16, "volume_Å3_per_atom": 24.62, "magnetic_order": "none", "dimensions_of_bonding": 3, "is_polar": false, "nearest_neighbours_Å": {"Y–As": 2.87, "Y–Si": 2.9, "Y–Se": 2.91}, "neighbours": {"Y1": "1 Si at 2.90 Å, 3 As (2 at 2.91 and 1 at 2.93 Å) and 2 Se at 2.91 Å", "Y2": "3 As (1 at 2.87 and 2 at 2.91 Å), 2 Si at 2.91 Å and 1 Se at 2.96 Å", "Si": "6 Y (2 at 2.90 and 4 at 2.91 Å) [octahedron]", "As1": "6 Y (4 at 2.91 and 2 at 2.93 Å)", "As2": "6 Y (2 at 2.87 and 4 at 2.91 Å)", "Se": "6 Y (4 at 2.91 and 2 at 2.96 Å)"}, "lowest_mixture_of_other_formulas": [{"formula": "Y6As5Se", "space_group": "C2/m", "share_of_atoms": 0.6, "formation_energy_eV_per_atom": -1.903, "structure_is_from": "Alexandria"}, {"formula": "Y3SiSe2", "space_group": "Immm", "share_of_atoms": 0.225, "formation_energy_eV_per_atom": -1.754, "structure_is_by_analogy": true}, {"formula": "YSi", "space_group": "Cmcm", "share_of_atoms": 0.175, "formation_energy_eV_per_atom": -0.9, "structure_is_from": "the Materials Project"}], "energy_above_that_mixture_meV_per_atom": 29}, "notes_on_the_results": {"notes": ["Through its 3 As and 2 Se, Y1 shares edges with 8 Y, and corners with 9 Y (Y–As/Se–Y 90 to 180°). Through its 3 As and 1 Se, Y2 shares edges with 4 Y, and corners with 12 Y (Y–As/Se–Y 90 to 180°). That count leaves out Si.", "No lower state came from starting with parallel spins.", "Its electrons could fill whole bands, but these overlap the next by at least 0.95 eV."]}, "run_times": {"relaxation_and_ground_state": ["The learned potential PET-MAD, first guess at the structure, which DFT may not use (8 atoms): 10 s on 4 vCPUs (AMD EPYC).", "r²SCAN single point, 5 runs (8 atoms): from 9 s (75 k-points, spin-polarised) to 18 s (432 k-points) on 4 vCPUs (AMD EPYC), summing to 65 s.", "r²SCAN relaxation (8 atoms, 200 k-points, 4 steps): 15 s on 4 vCPUs (AMD EPYC).", "r²SCAN single point with band energies (8 atoms, 245 k-points, bands at 105 k-points): 28 s on 4 vCPUs (AMD EPYC).", "Together these used 7.9 vCPU-minutes."]}}